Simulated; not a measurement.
{"formula": "Ba2MgWO6", "space_group": "Fm-3m", "property": "point defect", "of": {"defect": "K on Ba's site"}, "method": {"name": "HSE06 supercell at one k-point, with the atoms held where r²SCAN left them after a search in PBEsol, and corrected for its size", "program": "VASP 6.6.1, with our DFT code for the band gap and the permittivities, and pydefect 0.10.1 for the correction", "known_error": "Only two deep acceptors' levels were checked, which were 0.06 and 0.13 eV deeper than measured; it binds localised holes less deeply than our study in r²SCAN, by up to 2 eV in the widest gaps."}, "notes": ["Charges from +1 to −1 were calculated, in a supercell of 60 atoms whose images lie 9.9 Å apart. There, at one mean-value k-point, away from Γ, VASP relaxed nine defect structures with PBEsol, and then, with r²SCAN, the best at each charge that the defect held. A relaxation stops, often at its first step in the second functional, once it is predicted to gain under 4 meV more in the first or 8 meV in the second, and that gain is counted. One that runs out of steps may have up to 50 meV left. The size correction (after Kumagai and Oba) uses a static permittivity of 21.", "This K has no valence electron left to give once the defect's charge is −1, so at +1 the further holes are on the host's atoms. Only the nearest neighbours are listed, so longer bonds may be left out.", "The remaining notes are on the crystal's structure and ground state.", "In a wide-gap oxide of Ti, V, Nb, Ta, Mo or W, the gap in r²SCAN is typically 0 to 15% below the measured edge of absorption, by our tests."], "caution": "Some of these results are doubtful; see the notes after them.", "values": {"host_band_gap_eV": 4.32, "stable_charges": [1, 0, -1], "further_charges_may_be_stable": true, "transition_levels": [{"charges": "+1/0", "above_valence_band_eV": 0.34, "below_conduction_band_eV": 3.98}, {"charges": "0/-1", "above_valence_band_eV": 0.5, "below_conduction_band_eV": 3.82}]}, "structure": {"cell": {"a": 8.113}, "sites": [["Ba", "8c", 0.25, 0.25, 0.25], ["Mg", "4a", 0, 0, 0], ["W", "4b", 0.5, 0.5, 0.5], ["O", "24e", 0.262, 0, 0]], "relaxed_in": "r²SCAN", "starting_structure": "a measured one from the Crystallography Open Database"}, "ground_state": {"method": "r²SCAN", "program": "our DFT code", "energy_above_hull_meV_per_atom": 0, "magnetic_order": "none"}, "notes_on_the_results": {"notes": ["VASP then ran HSE06 on three of the defect's structures and on the perfect cell, with the atoms held. Those are the states that were stable in r²SCAN or might become so, and the hybrid hasn't tested any other charge. The valence-band top is the perfect cell's highest level, moved by r²SCAN's step from its k-point to the true top, and the gap of 4.3 eV is HSE06's by our DFT code. These values leave out spin–orbit coupling, which narrows the ground state's gap by 0.03 eV.", "As the Fermi level rises through the gap, the defect's charge goes from +1 to 0, then −1. (+1/0) lies 0.34 eV above the valence-band top and 3.98 eV below the conduction-band bottom. (0/−1) lies 0.50 eV above the valence-band top and 3.82 eV below the conduction-band bottom.", "Counting from the valence-band top, the study from r²SCAN's energies, in the same gap, has (0/−1) at 0.79 eV. That study's energy at a charge of 0 isn't plain r²SCAN's, whose self-interaction tends to spread a carrier. The trapped hole's energy is taken from its orbital, as calculated in the same structure without that carrier.", "At a charge of −1, it has 12 O at 2.90 Å, 4 Mg at 3.49 Å and 4 W at 3.49 Å, where Ba had 12 O at 2.87 Å, 4 Mg at 3.51 Å and 4 W at 3.51 Å. At a charge of 0, with one unpaired electron and 69% of the atoms' spin on one O, it has 12 O at 2.86 to 2.92 Å, 1 Mg at 3.46 Å and 3 W at 3.48 Å, where Ba had 12 O at 2.87 Å, 1 Mg at 3.51 Å and 3 W at 3.51 Å. At a charge of +1, it has 12 O at 2.58 to 3.15 Å, where Ba had 12 O at 2.87 Å, and one O atom has moved 0.8 Å towards the defect's site, and two O have formed a bond of 1.54 Å.", "With self-interaction taken out, the study in r²SCAN traps a hole 0.79 eV from the valence-band top, at a charge of 0. Methods can differ by half an eV or more on such a carrier, even on one structure.", "No starting structure put a second hole into the first one's distortion, so a state with two may lie lower than any here, which would deepen its level or add one.", "The charge 0 is stable by only 0.08 eV, which is within this method's error, so it may not be stable at all. In the study in r²SCAN, the last hole at a charge of +1 is bound hardly more deeply, if at all, than one that traps itself in the perfect crystal, which gains 0.46 eV with its self-interaction avoided. So it may belong or pass to the host, and that charge may not be stable. In such a compound of W, HSE06's gap may be too wide as well as too narrow, and the levels' depths err with it."]}, "run_times": {"this_property": ["Our DFT code, HSE06 single point (10 atoms, 4×4×4 k-mesh): 11 s on 16 vCPUs (AMD EPYC).", "Our DFT code, r²SCAN single point with band energies (10 atoms, 5×5×5 k-mesh, bands at 4 k-points): 7 s on 4 vCPUs (Intel Xeon Platinum 8488C).", "Our DFT code, r²SCAN DFPT Γ-point phonons, permittivity and Born charges with their ground state (10 atoms, 4×4×4 k-mesh, further k-points of its own for the field's response): 27 s on 4 vCPUs (AMD EPYC).", "pydefect, finite-size charge corrections, 16 runs: 2 to 4 s each on 4 vCPUs (AMD EPYC), summing to 42 s.", "Its runs, timed or not, include those on the perfect crystal, and the semilocal search for the defect's structures."]}}